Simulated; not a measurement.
{"formula": "Rb2PbZnF6", "space_group": "Fm-3m", "property": "refractive index and optical absorption", "method": {"name": "r²SCAN by independent particles, moved to HSE06's gap, without excitons, local fields, phonons or spin–orbit coupling", "program": "dft", "known_error": "In our tests on 54 crystals with direct gaps over 1.2 eV, it missed the refractive index measured below the gap by 3% on average, while Abbe numbers were about a quarter too high, and absorption near the edge was often only half the measured."}, "notes": ["The onsets share the error of HSE06's gap. In our tests on ten halides of Tl or Pb, HSE06 without spin–orbit coupling missed the measured gap by 0.3 eV on average, either way.", "In our tests on five halides of Tl or Pb, HSE06's gap with the coupling was 0.4 to 1.0 eV narrower than the measured one.", "Coordinates of k are in the reciprocal axes of the conventional cell.", "The remaining notes are on the crystal's structure and ground state.", "Without spin–orbit coupling, the gap in r²SCAN of a halide of Tl or Pb is typically about 10% too narrow.", "With spin–orbit coupling a gap in r²SCAN is usually too narrow, so it needn't be nearer the real one than the gap without."], "caution": "Some of these results are doubtful; see the notes after them.", "values": {"refractive_index_at_long_wavelengths": 1.59, "electronic_permittivity": 2.54, "refractive_index_at_589_nm": 1.61, "abbe_number": 43, "onset_of_direct_absorption_at_1_per_μm_eV": 6.3, "onset_above_band_gap_eV": 0.81, "onset_of_direct_absorption_at_10_per_μm_eV": 6.3, "direct_absorption_at_589_nm_per_μm": 0, "efficiency_of_an_ideal_solar_cell_0.5_μm_thick_by_direct_absorption_percent": 0.0}, "structure": {"cell": {"a": 8.863}, "sites": [["Rb", "8c", 0.25, 0.25, 0.25], ["Pb", "4a", 0, 0, 0], ["Zn", "4b", 0.5, 0.5, 0.5], ["F", "24e", 0.2711, 0, 0]], "relaxed_in": "r²SCAN", "starting_structure": "a calculated one from the Alexandria database"}, "ground_state": {"method": "r²SCAN", "program": "dft", "energy_above_hull_meV_per_atom": 25, "magnetic_order": "none"}, "notes_on_the_results": {"notes": ["Every transition is moved up by 0.98 eV, which makes the least direct gap 6.30 eV, as in HSE06. The band gap in HSE06 is 5.49 eV, and without phonons nothing is absorbed between the two.", "The transition across r²SCAN's least direct gap, at a point near k = (0.75, 0.43, 0.28), is allowed: its Kane energy 2|p|²/m is 2.14 eV, as a mean over polarisations.", "Up to 13 eV, the mean ε₂, smoothed by 0.1 eV, has 5 peaks, of which the lowest in energy and the most prominent are 4.0 at 6.4 eV, 1.9 at 7.4 eV, 2.6 at 8.4 eV and 1.4 at 11.8 eV.", "Spin–orbit coupling, which is left out, narrows the least direct gap by 0.75 eV, and may move the onsets by as much."]}, "run_times": {"this_property": ["HSE06 single point with band energies (10 atoms, 3×3×3 k-mesh, bands at 5 k-points): 13 s on 16 vCPUs (Intel Xeon).", "r²SCAN single point with independent-particle optics (10 atoms, 5×5×5 k-mesh, 79 bands, k·p interpolation between the k-points): 22 s on 4 vCPUs (Intel Xeon).", "r²SCAN single point with independent-particle optics (10 atoms, 5×5×5 k-mesh, 1 k-point for the optics, 22 empty bands): 9 s on 4 vCPUs (Intel Xeon).", "Together these used 5.5 vCPU-minutes."]}}